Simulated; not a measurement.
{"formula": "K4Y3NpSe8", "space_group": "R-3m", "property": "refractive index and optical absorption", "method": {"name": "r²SCAN+rVV10 by independent particles, moved to HSE06's gap, without excitons, local fields, phonons or spin–orbit coupling", "program": "dft", "known_error": "We have no test on magnets, and in our tests on 54 other crystals with direct gaps over 1.2 eV, it missed the refractive index measured below the gap by 3% on average."}, "notes": ["In a magnet one shift for all transitions is crude, and those within an ion's own shell, which colour many such crystals, are missing. With Np, spin–orbit coupling could lower the edge by anything from almost nothing to about 1.2 eV, and no value from this spectrum is corrected for that. If p, d or f levels of Np form a band edge, spin–orbit coupling mixes them, which can brighten a weak or forbidden transition, though not one that parity forbids, and can shrink the spread between polarisations. r²SCAN+rVV10 misplaces the f levels of Np, so the transitions from or to them are unreliable.", "Spin–orbit coupling, which is left out, splits a partly filled f shell, and may change the gap and this spectrum markedly.", "The onsets share the error of HSE06's gap. We have no test on such magnets, and in our tests on four magnetic dioxides of actinides HSE06 missed the measured gap by 0.3 eV on average.", "The remaining notes are on the crystal's structure and ground state.", "A partly filled 5f shell has several states in r²SCAN, and a calculation can end in one that is up to 0.1 eV per atom above the lowest, with another gap and another ranking of the magnetic orders.", "The ground state's moments on neptunium are the spins alone, without the orbital moments that spin–orbit coupling brings. The real moments on neptunium, and their order, may be quite different, or they may vanish.", "r²SCAN puts the filled 5f levels of neptunium too high and the empty ones too low, so the real gap may be much wider than r²SCAN's.", "With spin–orbit coupling a gap in r²SCAN+rVV10 is usually too narrow, so it needn't be nearer the real one than the gap without.", "r²SCAN+rVV10 can choose the wrong magnetic order, or give one to a crystal that really has none."], "caution": "Some of these results are doubtful; see the notes after them.", "structure": {"cell": {"a": 8.422, "c": 22.664}, "sites": [["K", "3a", 0, 0, 0], ["K", "9e", 0.5, 0, 0], ["Y", "9d", 0.5, 0, 0.5], ["Np", "3b", 0, 0, 0.5], ["Se", "6c", 0, 0, 0.2359], ["Se", "18h", 0.1637, 0.8363, 0.0968]], "relaxed_in": "r²SCAN+rVV10", "starting_structure": "a calculated one from the Alexandria database"}, "values": {"refractive_index_at_long_wavelengths": 2.26, "electronic_permittivity": 5.09, "refractive_index_at_589_nm": 2.5, "refractive_index_at_589_nm_by_polarisation": {"across c": 2.61, "along c": 2.27}, "birefringence_at_long_wavelengths": 0.176, "birefringence_at_589_nm": 0.473, "abbe_number": null, "onset_of_direct_absorption_at_1_per_μm_eV": 2.11, "onset_above_band_gap_eV": 0.05, "onset_of_direct_absorption_at_10_per_μm_eV": 4.04, "direct_absorption_at_589_nm_per_μm": 0.91, "efficiency_of_an_ideal_solar_cell_0.5_μm_thick_by_direct_absorption_percent": 19.6}, "ground_state": {"method": "r²SCAN+rVV10", "program": "dft", "energy_above_hull_meV_per_atom": 2, "magnetic_order": "antiferromagnetic"}, "notes_on_the_results": {"notes": ["Every transition is moved up by 0.90 eV, which makes the least direct gap 2.06 eV, as in HSE06. That is also its band gap. The calculated cell, of 32 atoms, is nearly 8 copies of a smaller one, whose bands it folds together, so the least direct gap here may be an indirect gap of that smaller cell.", "The transition across r²SCAN+rVV10's least direct gap is weak: its Kane energy 2|p|²/m is 0.16 eV, as a mean over polarisations (0.23 across c and 0.02 along c). Several states lie at each end, and the Kane energy is summed over those at one end. The first transition at that point whose mean Kane energy is 1 eV or more lies 1.80 eV higher.", "Some polarisation reaches 1 per μm at 2.07 eV, and at 2.44 eV all of them do, a spread of 0.36 eV. By axis, it is first reached at 2.09 eV across c and 2.40 eV along c.", "Up to 9 eV, the mean ε₂, smoothed by 0.1 eV, has peaks of 0.97 at 2.8 eV, 6.8 at 4.6 eV and 7.8 at 7.9 eV.", "Light of 589 nm lies above the direct gap, so the index there is the real part of a complex one, which we haven't tested and which can change fast with the wavelength. The mean index rises by 0.0527 from 656 to 486 nm, for an Abbe number of 28.5, which doesn't count, since the crystal absorbs at or near those wavelengths.", "Sunlight (AM1.5G) offers 13.3 mA/cm² above the band gap of 2.06 eV, of which a film 500 nm thick on a mirror, with no reflection at its front, absorbs 12.1. With only the radiative loss of a perfect absorber with that gap, a film's efficiency would be 19.6%.", "The order of its spins splits polarisations that the given structure makes alike, so the spread of the onsets is unsure, and the birefringence may owe something to that order.", "The remaining notes are on the crystal's structure and ground state.", "The ground state's band edges weren't searched for again with spin–orbit coupling, so its gap with that may be too wide."]}, "run_times": {"this_property": ["HSE06 single point with band energies, 2 runs (32 atoms, 9 k-points, bands at 5 k-points, spin-polarised): 27 to 38 min each on 32 vCPUs (Intel Xeon).", "PBEsol+U single point, 2 runs (32 atoms, 3 k-points, spin-polarised): 41 s to 7.7 min each on 4 vCPUs (Intel Xeon).", "PBEsol+U search for the lowest filling of the orbitals (32 atoms, 3 k-points, spin-polarised, light settings): 7.2 min on 4 vCPUs (Intel Xeon).", "r²SCAN+rVV10 single point with independent-particle optics, 2 runs (32 atoms, 64 k-points, spin-polarised): 7.8 min (1 k-point for the optics, 104 empty bands) and 2.0 h (217 empty bands, k·p interpolation between the k-points) on 16 vCPUs (Intel Xeon).", "Together these used 70 vCPU-hours."]}}